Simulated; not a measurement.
{"formula": "Hf5Zr5Sn6", "space_group": "Amm2", "property": "relaxed structure and formation energy", "method": {"name": "r²SCAN", "program": "dft", "known_error": "On alloys and other crystals with few anions or none in our tests, it missed measured formation enthalpies by 0.05 eV per atom and volumes by 1.5% on average. Its competing phases and elements may have used any of our builds. Put on one zero, their energies agreed within 0.13 meV per atom in nine of ten, but about one magnetic run in fifty ended in another state."}, "notes": ["A learned potential took the relaxation's first steps, and DFT finished it. No distortion of lower symmetry was looked for, except any that an order of spins or orbitals brings, so the crystal may be unstable against one.", "The values with spin–orbit coupling rest on a further run, with no atom moved. All the others leave it out.", "The hull is built from a list of measured and predicted phases of these elements, in the same method. Most of those were relaxed by a learned potential and then loosely by DFT, which in a few left the potential's cell as it was.", "In our tests the cohesive energies of 22 transition metals missed by 0.4 eV per atom on average, and a compound carries its elements' errors in proportion.", "The states at the Fermi level are averaged over about 0.1 eV.", "A label such as Hf1 counts that element's sites, in the structure's order.", "The formation energy is relative to hcp Hf, ω-Zr (lower in r²SCAN than its usual form) and grey Sn.", "Our list of phases has no other structure of this formula, so none was compared.", "r²SCAN puts grey tin, the reference for Sn, about 0.1 eV per atom too far below white tin, the metal (against the real difference in Mehl et al., arXiv:2010.07168). So a metal's formation energy can be about 0.1 eV too high for each Sn atom, as our fit to measured intermetallics also finds, with a wide scatter. That changes its energy above the hull only where elemental Sn is a competing phase."], "structure": {"cell": {"a": 5.752, "b": 14.627, "c": 8.48}, "sites": [["Hf", "2a", 0, 0, 0], ["Hf", "8f", 0.2499, 0.1668, 0.2509], ["Zr", "2b", 0.5, 0, 0.5008], ["Zr", "4d", 0, 0.1232, 0.6278], ["Zr", "4e", 0.5, 0.123, 0.8745], ["Sn", "2a", 0, 0, 0.3574], ["Sn", "2b", 0.5, 0, 0.1434], ["Sn", "4d", 0, 0.1959, 0.9475], ["Sn", "4e", 0.5, 0.1964, 0.5545]], "relaxed_in": "r²SCAN", "before_relaxation": {"source": "a calculated one from the Alexandria database", "space_group": "Amm2", "cell": {"a": 5.764, "b": 14.674, "c": 8.506}, "sites": [["Hf", "2a", 0, 0, 0], ["Hf", "8f", 0.2499, 0.1668, 0.2516], ["Zr", "2b", 0.5, 0, 0.502], ["Zr", "4d", 0, 0.1229, 0.6288], ["Zr", "4e", 0.5, 0.1227, 0.8749], ["Sn", "2a", 0, 0, 0.3578], ["Sn", "2b", 0.5, 0, 0.1443], ["Sn", "4d", 0, 0.1961, 0.9483], ["Sn", "4e", 0.5, 0.1966, 0.5549]]}}, "values": {"formation_energy_eV_per_atom": -0.545, "energy_above_hull_meV_per_atom": 0, "cohesive_energy_eV_per_atom": 5.53, "band_gap_eV": 0.0, "states_at_fermi_level_per_eV_per_atom": 0.48, "unenhanced_sommerfeld_coefficient_mJ_per_K2_per_mol_of_atoms": 1.13, "density_g_per_cm3": 9.59, "volume_Å3_per_atom": 22.3, "magnetic_order": "none", "formation_energy_with_spin_orbit_eV_per_atom": -0.547, "band_gap_with_spin_orbit_eV": 0.0, "states_at_fermi_level_with_spin_orbit_per_eV_per_atom": 0.49, "dimensions_of_bonding": 3, "is_polar": true, "nearest_neighbours_Å": {"Hf–Hf": 2.88, "Hf–Sn": 2.9, "Zr–Sn": 2.9}, "neighbours": {"Hf1": "5 Sn (2 at 2.90, 1 at 3.03 and 2 at 3.12 Å), 4 Hf at 3.54 Å and 6 Zr (4 at 3.56 and 2 at 3.63 Å)", "Hf2": "3 Hf (2 at 2.88 and 1 at 3.54 Å), 6 Sn (2 at 2.97 and 4 at 2.98 Å) and 5 Zr (1 at 3.54, 2 at 3.55 and 2 at 3.56 Å)", "Zr1": "5 Sn (2 at 2.91, 1 at 3.03 and 2 at 3.12 Å), 4 Hf at 3.54 Å and 6 Zr (4 at 3.56 and 2 at 3.64 Å)", "Zr2": "5 Sn at 2.91 to 3.13 Å, 5 Hf (2 at 3.55, 2 at 3.56 and 1 at 3.63 Å) and 5 Zr (4 at 3.56 and 1 at 3.60 Å)", "Zr3": "5 Sn at 2.90 to 3.13 Å, 6 Hf (2 at 3.55 and 4 at 3.56 Å) and 4 Zr (2 at 3.56, 1 at 3.60 and 1 at 3.64 Å)", "Sn1": "4 Zr (2 at 2.92 and 2 at 3.12 Å), 5 Hf (4 at 2.97 and 1 at 3.03 Å) and 2 Sn at 3.40 Å", "Sn2": "3 Zr (2 at 2.90 and 1 at 3.03 Å), 6 Hf (4 at 2.98 and 2 at 3.12 Å) and 2 Sn at 3.40 Å", "Sn3": "5 Hf (1 at 2.90 and 4 at 2.98 Å), 4 Zr (1 at 2.91, 1 at 3.06 and 2 at 3.13 Å) and 2 Sn at 3.40 Å", "Sn4": "5 Zr at 2.91 to 3.13 Å, 4 Hf (2 at 2.97 and 2 at 2.98 Å) and 2 Sn at 3.40 Å"}, "lowest_mixture_of_other_formulas": [{"formula": "Hf5Sn3", "space_group": "P6_3/mcm", "share_of_atoms": 0.5, "formation_energy_eV_per_atom": -0.433, "structure_is_from": "the Materials Project"}, {"formula": "Zr5Sn3", "space_group": "P6_3/mcm", "share_of_atoms": 0.5, "formation_energy_eV_per_atom": -0.633, "structure_is_from": "the Materials Project"}], "energy_above_that_mixture_meV_per_atom": -12}, "notes_on_the_results": {"notes": ["The relaxed crystal is itself among the listed phases, one from Alexandria.", "No lower state came from starting with parallel or opposed spins."]}, "run_times": {"relaxation_and_ground_state": ["The learned potential PET-MAD, first guess at the structure, which DFT may not use (16 atoms): 11 s on 4 vCPUs (Intel Xeon).", "r²SCAN single point, 2 runs (16 atoms): 35 s (90 k-points, light settings) and 51 s (24 k-points, spin-polarised) on 4 vCPUs (AMD EPYC).", "r²SCAN single point, 9 runs: from 20 s (16 atoms, 90 k-points, spin-polarised, light settings) to 45 s (32 atoms, 45 k-points, spin-polarised, light settings) on 16 vCPUs, summing to 4.8 min.", "r²SCAN relaxation (16 atoms, 120 k-points, 5 steps): 22 s on 16 vCPUs (AMD EPYC).", "r²SCAN single point with band energies (16 atoms, 120 k-points, bands at 124 k-points): 49 s on 16 vCPUs (AMD EPYC).", "r²SCAN single point with density of states (16 atoms, 60 k-points, 480-point k-mesh for the density of states): 29 s on 16 vCPUs (AMD EPYC).", "r²SCAN+SOC single point with density of states (16 atoms, 60 k-points, 480-point k-mesh for the density of states): 92 s on 16 vCPUs (AMD EPYC).", "Together these used 2.2 vCPU-hours."]}}